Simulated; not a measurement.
{"property": "the formation energy and dipole of a step, from a vicinal face", "crystal": "MoSi₂, in the C11b structure", "terrace": "(110)", "step": "the step along [001]", "vicinal_face": "(530)", "PBEsol_sizes_ang": {"terraces' width": 9.03, "step's period": 7.82, "step's height": 2.26}, "series": ["The step along [001] on MoSi₂(110), by the terraces' width", "The step along [001] between (110) terraces, on the (530) faces of C11b crystals, by the crystal"], "method": "Plane-wave PAW DFT in VASP 6.6.1, in r²SCAN+rVV10, PBEsol, RPBE and LDA, with the datasets Si and Mo_pv (made for PBE), a cutoff of 400 eV and 0.3 eV of first-order Methfessel–Paxton smearing, from which the energies are extrapolated to none. In rVV10, b is 11.95. PBEsol relaxed the atoms, keeping their symmetry, until no force passed 0.007 eV/Å, with rough real-space projectors and 12 k-points in the whole zone. Each method's energy is a single point on that structure, stretched to the method's own bulk lattice, on 60 k-points in PBEsol and as dense a mesh in the others. Each slab's energy includes a small correction for the truncation of its Ewald sum. The runs have no spin. There is no spin–orbit, zero-point or thermal term. No reconstruction was tried, though some real faces and edges have one.", "definitions": "A vicinal face is a regular staircase of terraces and steps, each one layer high. The step's energy is the face's energy less that of its terraces, for each period or length of step, so it includes the steps' interaction at this spacing. The terraces' part is read from a straight line through the energies of relaxed flat slabs of 4 to 12 layers, whose single points have 625 k-points, at as many Mo atoms for the area projected on the terrace. That fit, and the mean that gives the terrace's work function, weight the thicker slabs more. No edge with partly filled rows or swapped atoms was tried. The dipole is the fall in the work function from the flat terrace's, times the face's area for each period of step and the vacuum's permittivity, and is positive with its positive end outward. Each slab was cut from the bulk crystal with a centre of inversion, so that its two faces are alike, and no atom is held. Lengths are in Å, and atoms are listed from the outermost in. Neighbours are those within 3.13 Å as cut. An atom's move and the mean change in its distances to them are from the slab as cut. Its d centre is the mean energy of its filled d states, relative to the Fermi level.", "known_errors": "This method missed our check against 13 measured step energies, some of which are free energies at high temperature. r²SCAN+rVV10's median error was 17% (PBEsol 11%, LDA 14%, RPBE 41%), within our mark of 20%, but only 61% of clearly different pairs came in the right order, where we asked for 80%. Its eight values on Cu, Ag, Pt and Pb were all within 20%, and two on TiN(100) within 31%. On Nb(110) it was five times the measured value, whose surface probably held oxygen. Its dipoles were 28% under the measured one on Cu(111), and 76% under on Pt(111). In PBEsol tests, steps' energies on Cu(111), Cu(100), Ru(0001), Mo(110) and Ir(111) stayed within ±1.5% in slabs 16 to 24 Å thick. Al's were up to 17% higher at 18 Å than at 24 Å with a denser k-mesh and wider smearing, and their dipoles were up to 3.5 times as large, or of the other sign. From 24 to 36 Å, four of Al's then stayed within ±3%, though their dipoles still moved by 10 to 28%. One on Ir(110) varied by ±9% from 18 to 30 Å, one on Pb(100) by ±10% from 18 to 24 Å, and one on Pb(111) by ±13% from 18 to 36 Å. On wide terraces of Cu and Ag, a k-mesh 1.7 times as dense each way moved them by 1 to 3%. Relaxing in each method moved those on Cu, Ru, Mo and TiN(100) by at most 0.5%. None of 13 steps found a lower structure when shaken in a cell twice as long.", "step_energy_meV_per_period": {"r²SCAN+rVV10": 1276, "PBEsol": 1297, "RPBE": 1032, "LDA": 1324}, "step_energy_meV_per_ang": {"r²SCAN+rVV10": 163.3, "PBEsol": 165.9, "RPBE": 130.6, "LDA": 169.9}, "agreement": "The methods agree on its sign, and their range is 24% of their mean.", "changes_in_PBEsol's_energy_per_period_in_numerical_checks": {"a slab about 13 Å thick in place of 18": "+24 meV (2%)", "a k-mesh about 1.25 times as coarse each way": "-2 meV (0%)", "the two flat slabs of the nearest thicknesses in place of the line through all": "-11 meV (1%)"}, "trial_with_spin": "In r²SCAN+rVV10, on the relaxation's k-mesh and begun with 1 μB on each transition-metal atom, the thinner slab kept no moment over 0.05 μB.", "vicinal_face's_surface_energy_J_per_m2": {"r²SCAN+rVV10": 2.777, "PBEsol": 2.656, "RPBE": 2.181, "LDA": 2.723}, "vicinal_face's_work_function_eV": {"r²SCAN+rVV10": 4.55, "PBEsol": 4.53, "RPBE": 4.33, "LDA": 4.71}, "step_dipole_debye_per_period": {"r²SCAN+rVV10": -0.725, "PBEsol": -0.559, "RPBE": -0.609, "LDA": -0.542}, "change_in_PBEsol's_dipole_on_the_thinner_slab": "-0.001 debye (0%)", "in_PBEsol": {"missing_neighbours_per_period_beyond_the_terraces'": 6.0, "fall_in_the_step's_energy_by_relaxation_meV_per_period": 161, "slab": {"face": "(530)", "atoms": {"Mo": 32, "Si": 64}, "thickness_in_the_terrace's_layers": 8.0, "cell_ang": [[7.822, 0.0, 0.0], [3.911, 9.303, 0.0], [0.0, 0.0, 29.0]], "upper_face's_atoms_that_lack_neighbours": ["Si at 3.31 5.93 22.98; 6 neighbours; moved by +0.05 -0.09 +0.00; bonds -0.3%", "Si at 8.43 5.93 22.98; 6 neighbours; moved by -0.05 -0.09 +0.00; bonds -0.3%", "Mo at 5.87 5.96 22.84; 6 neighbours; moved by +0.00 -0.06 -0.14; bonds -3.4%; d centre -2.16 eV", "Si at 7.14 3.84 22.35; 8 neighbours; moved by -0.03 +0.01 -0.08; bonds -1.3%", "Si at 4.59 3.84 22.35; 8 neighbours; moved by +0.03 +0.01 -0.08; bonds -1.3%", "Mo at 1.96 3.83 22.33; 8 neighbours; moved by +0.00 +0.00 -0.11; bonds -1.1%; d centre -2.36 eV", "Si at 3.22 1.63 21.84; 8 neighbours; moved by -0.04 -0.01 -0.05; bonds -0.3%", "Si at 8.51 1.63 21.84; 8 neighbours; moved by +0.04 -0.01 -0.05; bonds -0.3%", "Mo at 5.87 1.68 21.79; 8 neighbours; moved by +0.00 +0.04 -0.10; bonds -1.1%; d centre -2.36 eV", "Si at 11.05 8.77 21.38; 8 neighbours; moved by -0.03 +0.01 +0.04; bonds +0.2%", "Si at 8.51 8.77 21.38; 8 neighbours; moved by +0.03 +0.01 +0.04; bonds +0.2%", "Mo at 5.87 8.74 21.29; 8 neighbours; moved by +0.00 -0.01 -0.05; bonds -0.8%; d centre -2.39 eV"]}}, "terrace's_surface_energy_J_per_m2": {"r²SCAN+rVV10": 2.573, "PBEsol": 2.443, "RPBE": 2.019, "LDA": 2.504}, "terrace's_work_function_eV": {"r²SCAN+rVV10": 4.18, "PBEsol": 4.24, "RPBE": 4.02, "LDA": 4.43}, "bulk_lattices_ang": {"r²SCAN+rVV10": {"a": 3.199, "c": 7.813}, "PBEsol": {"a": 3.191, "c": 7.822}, "RPBE": {"a": 3.229, "c": 7.898}, "LDA": {"a": 3.18, "c": 7.794}}, "run_times": ["r²SCAN+rVV10 fit of a bulk lattice, in VASP (3 atoms): 1,175 s on 16 vCPUs (AMD EPYC).", "PBEsol fit of a bulk lattice, in VASP (3 atoms): 464 s on 16 vCPUs (AMD EPYC).", "RPBE fit of a bulk lattice, in VASP (3 atoms): 415 s on 16 vCPUs (AMD EPYC).", "LDA fit of a bulk lattice, in VASP (3 atoms): 745 s on 16 vCPUs (AMD EPYC).", "PBEsol relaxation of a slab, in VASP, 4 runs (33 to 96 atoms): 921 to 4,768 s each on 32 vCPUs (AMD EPYC).", "r²SCAN+rVV10 single point of a slab, in VASP, 5 runs (33 to 96 atoms): 611 to 8,901 s each on 32 vCPUs (AMD EPYC).", "PBEsol relaxation of a slab, in VASP, 7 runs (12 to 30 atoms): 307 to 1,913 s each on 16 vCPUs (AMD EPYC, Intel Xeon).", "r²SCAN+rVV10 single point of a slab, in VASP, 7 runs (12 to 30 atoms): 735 to 4,265 s each on 16 vCPUs (AMD EPYC, Intel Xeon).", "PBEsol single point of a slab, in VASP, 5 runs (33 to 96 atoms): 1,280 to 2,721 s each on 32 vCPUs (AMD EPYC, Intel Xeon).", "PBEsol single point of a slab, in VASP, 7 runs (12 to 30 atoms): 276 to 1,912 s each on 16 vCPUs (AMD EPYC).", "RPBE single point of a slab, in VASP, 3 runs (33 to 96 atoms): 875 to 4,590 s each on 32 vCPUs (AMD EPYC, Intel Xeon).", "RPBE single point of a slab, in VASP, 7 runs (12 to 30 atoms): 281 to 1,930 s each on 16 vCPUs (AMD EPYC).", "LDA single point of a slab, in VASP, 3 runs (33 to 96 atoms): 1,580 to 3,446 s each on 32 vCPUs (AMD EPYC).", "LDA single point of a slab, in VASP, 7 runs (12 to 30 atoms): 268 to 1,947 s each on 16 vCPUs (AMD EPYC)."]}